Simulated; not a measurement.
{"formula": "Rb2NaAmCl6", "space_group": "C2/m", "property": "effective masses", "method": {"name": "r²SCAN+rVV10 without spin–orbit coupling or phonons, as the bare bands' conductivity masses, averaged over each edge's carriers at 300 K", "program": "The DFT code and BoltzTraP2 26.3.1"}, "notes": ["A carrier's mass is the harmonic mean over directions.", "The distance to the next band is the least at one k-point, among the states within 0.1 eV of the edge.", "The moments are held in their order, which a real crystal may have lost at 300 K. Another order, even of nearly the same energy, can halve or double a heavy mass.", "Values are capped at 50 mₑ. A heavier mass is only rough, and the interpolation's noise can make it far too light.", "In reality an actinide's 5f bands are much changed by spin–orbit coupling and by correlation, which are left out, so the figures for any edge that is made of them are only a rough guide.", "The remaining notes are on the crystal's structure and ground state.", "Nearly all the compounds of Am from which the hull is built are copies of like elements' compounds, so a missing competing phase is likelier than usual.", "A partly filled 5f shell has several states in r²SCAN, and a calculation can end in one that is up to 0.1 eV per atom above the lowest, with another gap and another ranking of the magnetic orders. An order of the 5f electrons can distort a crystal far more here than it really does: in our tests it strained a cubic one by 3.5%. In our tests against measurement, r²SCAN bound trivalent americium too weakly, by about 0.8 eV for each Am atom, and tetravalent by 0.4. So it can make americium divalent where it really isn't.", "The ground state's moments on americium are the spins alone, without the orbital moments that spin–orbit coupling brings. In trivalent americium, the usual kind, the orbital moment cancels the spin, so americium may really have no moment.", "r²SCAN puts the filled 5f levels of americium too high and the empty ones too low, so the real gap may be much wider than r²SCAN's, as it was by 1.5 to 2 eV in our tests of three dioxides.", "With spin–orbit coupling a gap in r²SCAN+rVV10 is usually too narrow, so it needn't be nearer the real one than the gap without.", "r²SCAN+rVV10 can choose the wrong magnetic order, or give one to a crystal that really has none."], "caution": "Some of these results are doubtful; see the notes after them.", "structure": {"cell": {"a": 13.027, "b": 7.371, "c": 7.691, "beta": 126.04}, "sites": [["Rb", "4i", 0.2537, 0, 0.7614], ["Na", "2a", 0, 0, 0], ["Am", "2d", 0, 0.5, 0.5], ["Cl", "4i", 0.2501, 0, 0.3355], ["Cl", "8j", 0.0469, 0.2511, 0.7942]], "relaxed_in": "r²SCAN+rVV10", "starting_structure": "a guess, made by putting other elements into another crystal's structure, with its cell estimated from like compounds, by learned potentials and a fit to DFT's volumes"}, "values": {"electron_mass_mₑ": 27, "electron_masses_by_direction_mₑ": {"at 18° from the normal to the ab plane": 14, "along b": 28, "at 18° from a": "over 50"}, "electron_density_of_states_mass_mₑ": 10, "effective_density_of_conduction_states_at_300_K_per_cm3": 8.5e+20, "distance_to_the_next_conduction_band_of_its_spin_eV": 2.53, "hole_mass_mₑ": 14, "hole_masses_by_direction_mₑ": {"along b": 5.6, "at 17° from the normal to the ab plane": 25, "at 17° from a": "over 50"}, "hole_density_of_states_mass_mₑ": 8.7, "effective_density_of_valence_states_at_300_K_per_cm3": 6.5e+20, "distance_to_the_next_valence_band_of_its_spin_eV": 0.0}, "ground_state": {"method": "r²SCAN+rVV10", "program": "dft", "energy_above_hull_meV_per_atom": 38, "magnetic_order": "antiferromagnetic", "kind_of_order_is_decided_in_this_method": false}, "notes_on_the_results": {"notes": ["Electrons: 13.7 mₑ at 18° from the normal to the ab plane, 27.8 along b and 9800 at 18° from a, with a harmonic mean of 27.5. Their density-of-states mass, with all bands and valleys, is 10.4 mₑ. At the edge's own wavevector, the next band of its spin lies 2.58 eV higher. Among the states within 0.1 eV of the edge, that vertical distance falls to about 2.53 eV.", "Holes: 5.59 mₑ along b, 24.6 at 17° from the normal to the ab plane and over 1600 at 17° from a, with a harmonic mean of 13.6. Their density-of-states mass, with all bands and valleys, is 8.74 mₑ. At the edge's own wavevector, the next band of its spin lies 0.10 eV lower. Among the states within 0.1 eV of the edge, that vertical distance falls to zero.", "The gap of these bands, 0.63 eV, is well under HSE06's, 3.10, so their edges may be other states than the real ones, or have other shapes.", "The magnetic cell is twice as large as the crystal's primitive cell. That folds the bands, so the next band can be the same one, brought from another wavevector.", "The remaining notes are on the crystal's structure and ground state.", "The crystal's relaxation began in space group Fm-3m with 10 atoms in the primitive cell, and didn't keep that symmetry.", "The magnetic order is undecided, since a start with parallel spins from this structure ends lower.", "Against the structure on which the magnetic orders were first compared, the lowest one's relaxation strains the crystal by up to 3.0% and shifts atoms by up to 0.61 Å.", "Relaxed from the crystal's structure, a start with parallel spins ends as low or lower, so the magnetic order is in doubt."], "on_the_method": {"known_error": "We have no test on magnets or on bands as narrow as its electrons' and holes', whose masses depend strongly on the functional, and whose real carriers often hop as small polarons."}}, "run_times": {"this_property": ["r²SCAN+rVV10 single point with band energies, 5 runs (20 atoms, 64 k-points, spin-polarised): from 72 s (bands at 32 k-points) to 4.4 min (bands at 320 k-points) on 16 vCPUs (Intel Xeon), summing to 13 min.", "BoltzTraP2, band interpolation and Boltzmann transport (20 atoms, 10 bands, 109 irreducible k-points): 4 s on 4 vCPUs (AMD EPYC).", "Together these used 3.6 vCPU-hours."]}}